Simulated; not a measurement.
{"step": "SiCl2CH2CHCH2* → CH2CHCH2* + SiCl2*", "face": "MnP-type RhSi(011)", "about": "Part of a network of reactions for the thermal atomic layer deposition of RhSi on itself. The slab was cut from the crystal at rev-vdW-DF2's lattice (a = 5.570, b = 3.107, c = 6.393 Å), and is 7.0 Å thick, with its lowest 50% of atoms held and Si outermost. In rev-vdW-DF2 it had the lowest surface energy of 38 endings of 9 low-index faces that aren't polar, each in its smallest cell, at chemical potentials midway between those of the film's equilibria with its two neighbouring solids. In rev-vdW-DF2's tests of this slab with Cl, CO and an adatom, a finer k-mesh than the energies' moved an energy of adsorption by up to 0.02 eV (1.2%), and more held layers by 0.05 eV (3.8%), where the percentages are of those energies' mean size. The film is taken to be this form of the crystal, though it may grow in another, or be amorphous.", "method": "Plane-wave PAW DFT in our DFT code. rev-vdW-DF2 made the structures and vibrations, from starts that learned potentials proposed, and r²SCAN+rVV10, optB88-vdW and RPBE are single points on those structures. optB88-vdW is close kin to rev-vdW-DF2, so their agreement shows little, and RPBE has no dispersion, so it binds large fragments too weakly. A star marks what is adsorbed. Each fragment is alone in its cell on a clean face, where a film that grows is crowded and rough. Energies are electronic, with no zero-point energy unless they say so. The slab is Rh48Si48, with its lowest 48 atoms held, in a cell of 1.58 nm² by 25 Å, with a dipole correction. Its k-mesh is 2×2 shifted for structures and 2×2 shifted for energies, which are extrapolated from a Gaussian smearing of 0.2 eV. Each energy had a search for lower electronic states. rev-vdW-DF2's also tested for a magnet, and the other methods have spin only where it found one. Wavenumbers are with the slab held still, so by the reduced mass the stretch of a bond to one of its atoms is too low, by up to about half where that atom is much the lighter. Reactants and products are each at their lowest found, and apart, from runs that aren't among those timed here. Atoms count as bonded within 1.22 times the sum of their covalent radii plus 0.1 Å, and hollows of different stacking aren't told apart.", "search": "The learned potential PET-MAD began 18 scans and 40 guesses with the bonds half made, and refined the lowest, which it also tried at 24 other places. Another learned potential climbed from 32 copies of the lowest tops. DFT tried 2 of the lowest paths, and a lower one may exist. Moves between sites and conformers are taken to be faster than the step. One calculator jumped between all these structures, which is the likely cause of any warning on its trajectory's energy.", "known_errors": ["Against 15 barriers of small molecules on Ru, Rh, Ir and NiAl, derived from measurements (three are those of functionals that match molecular beams, one of them RPBE), the mean absolute error was 0.41 eV (46% of the mean size) in rev-vdW-DF2, 0.50 (55%) in r²SCAN+rVV10, 0.35 (39%) in optB88-vdW and 0.16 (18%) in RPBE. On average rev-vdW-DF2 put the 7 from the gas 0.56 eV (77%) too low, the 5 splittings on the surface 0.29 eV (31%) too low and the 3 recombinations 0.28 eV (22%) too high. In rev-vdW-DF2, 29 differences between them of over 0.2 eV (0.87 on average) were 58% off, and 86% had the right sign. So rev-vdW-DF2 missed our pass mark (0.2 eV and 25%, with differences under 50% off and 85% right in sign). RPBE met it. Trends between faces are barely tested. No measured case had a halogen, a precursor or a large ligand, or was on Mo or a silicide.", "A random 162 steps were searched again on PET-MAD alone, about three times as hard and from another seed. In rev-vdW-DF2 its top was over 0.1 eV lower (about 14% of a typical barrier) in 24, and that much higher in 11. Only 10 of the lower ones were converged saddles that lead to the products, and those were at most 0.5 eV lower.", "As a test of the program alone, VASP made r²SCAN+rVV10 single points on the same structures for 1099 steps of smaller fragments without spin. Its barriers differed from our DFT code's by a mean 0.004 eV (0.6% of their mean size), and by at most 0.03."], "outcome": "The top is a saddle that was converged on DFT's forces, with a negative curvature along its mode. DFT relaxations from its two sides gave the structures before and after it. Those could stop at 0.05 eV/Å, so either may be a shelf and no true minimum.", "top_above_the_reactants_eV": {"rev-vdW-DF2": 0.35, "r²SCAN+rVV10": 0.46, "optB88-vdW": 0.26, "RPBE": 0.16, "range": "0.30 eV, 98% of their mean size (0.20 eV without RPBE)"}, "reaction_energy_eV": {"rev-vdW-DF2": -0.11, "r²SCAN+rVV10": -0.09, "optB88-vdW": -0.18, "RPBE": -0.4, "range": "0.31 eV, 159% of their mean size (0.09 eV without RPBE)", "signs": "agree"}, "rates": {"about": "By transition-state theory, at kT/h over the highest in free energy of the top and the two sides, with no tunnelling, diffusion or count of equivalent paths. Where two fragments meet, a constant is per site, and is to be multiplied by both coverages. The adsorbate's atoms vibrate harmonically on a rigid slab, with imaginary modes and those under 50 cm⁻¹ raised to that, which understates the entropy of what is loosely bound.", "°C": [200, 300, 400], "forward": {"rev-vdW-DF2_zero_point_change_to_the_top_eV": -0.02, "rev-vdW-DF2_prefactor_over_the_top_at_300_°C_per_s": "5.7e+13", "log10_rate_constant_per_s": {"rev-vdW-DF2": [10.1, 10.8, 11.3], "r²SCAN+rVV10": [8.9, 9.9, 10.5], "optB88-vdW": [11.1, 11.6, 12.0], "RPBE": [12.1, 12.5, 12.7], "range": [3.2, 2.6, 2.2], "range_without_RPBE": [2.2, 1.7, 1.5]}}, "backward": {"rev-vdW-DF2_zero_point_change_to_the_top_eV": 0.01, "rev-vdW-DF2_prefactor_over_the_top_at_300_°C_per_s": "3.1e+12", "log10_rate_constant_per_s": {"rev-vdW-DF2": [7.5, 8.3, 9.0], "r²SCAN+rVV10": [6.6, 7.6, 8.4], "optB88-vdW": [7.8, 8.6, 9.2], "RPBE": [6.5, 7.5, 8.3], "range": [1.3, 1.1, 0.9], "range_without_RPBE": [1.2, 1.0, 0.8]}}}, "in_rev-vdW-DF2": {"apart": {"SiCl2CH2CHCH2*": "C to 1 Rh; C to 1 Si; Si to 1 Rh and 1 Si; Cl to 1 Si", "CH2CHCH2*": "C to 1 Si (×2)", "SiCl2*": "Si to 2 Rh"}, "along_the_path": {"before": {"eV_against_the_top_on_the_structures_mesh": -0.14, "parting_C6–Si9_Å": 1.99, "bonded": "C to 1 Si; Si to 2 Rh; Cl to 1 Si"}, "top": {"eV_against_the_top_on_the_structures_mesh": 0.0, "parting_C6–Si9_Å": 2.54, "bonded": "C to 1 Si; Si to 2 Rh; Cl to 1 Si"}, "after": {"eV_against_the_top_on_the_structures_mesh": -0.13, "parting_C6–Si9_Å": 3.64, "bonded": "C to 1 Si; Si to 2 Rh"}}, "at_the_top": {"bonds_to_the_slab_Å": {"C1–Si(s)": [1.98], "Si9–Rh(s)": [2.32, 2.46], "Cl10–Si(s)": [2.56]}, "own_bonds_Å": {"C1–C4": 1.45, "C4–C6": 1.36, "Si9–Cl10": 2.24, "Si9–Cl11": 2.11}, "bader_charge_e": -0.31, "bader_charges_e": {"C1": -0.54, "C4": -0.01, "C6": -0.15, "Si9": 1.58, "Cl10": -0.69, "Cl11": -0.72}, "work_function_eV": {"clean": 4.84, "with_it": 4.58}, "d_band_centre_of_the_bonded_atoms_when_clean_eV": -2.06, "largest_move_of_a_slab_atom_Å": 0.27, "wavenumbers_cm-1": "119i 43 53 89 119 126 132 156 175 183 222 281 369 403 466 474 741 761 887 949 981 1013 1018 1190 1271 1374 1427 1550 2964 3024 3039 3043 3139", "structure_Å": "C1 0.00 0.00 2.17; H2 0.09 -1.07 2.40; H3 0.97 0.51 2.28; C4 -1.08 0.66 2.88; H5 -1.03 1.75 2.97; C6 -2.21 0.03 3.31; H7 -2.27 -1.06 3.31; H8 -2.93 0.56 3.95; Si9 -3.85 0.41 1.40; Cl10 -4.14 2.43 2.33; Cl11 -5.10 -0.79 2.61; Si(s) -0.36 0.15 0.23; Rh(s) -2.69 -0.19 -0.52; Rh(s) -5.33 0.75 -0.54; Si(s) -5.09 3.11 0.05"}}, "run_times": ["a search for a fragment's poses with the learned potential PET-MAD (107 atoms): 649 s on 16 vCPUs (AMD EPYC).", "a search for a step's saddles with the learned potential PET-MAD (107 atoms): 1,397 s on 16 vCPUs (AMD EPYC).", "rev-vdW-DF2 search for a saddle and its ends in our DFT code, with the learned potential PET-MAD choosing the steps, 2 runs (107 atoms): 765 to 817 s each on 16 vCPUs (AMD EPYC).", "rev-vdW-DF2 relaxation of a slab in our DFT code (96 atoms): 34 s on 16 vCPUs (AMD EPYC).", "rev-vdW-DF2 single point on a slab in our DFT code, with a search for lower electronic states, 3 runs (96 to 107 atoms): 30 to 323 s each on 16 vCPUs (AMD EPYC).", "r²SCAN+rVV10 single point on a slab in our DFT code, with a search for lower electronic states, 2 runs (96 to 107 atoms): 138 to 196 s each on 16 vCPUs (AMD EPYC).", "optB88-vdW single point on a slab in our DFT code, with a search for lower electronic states, 2 runs (96 to 107 atoms): 26 to 37 s each on 16 vCPUs (AMD EPYC).", "RPBE single point on a slab in our DFT code, with a search for lower electronic states, 2 runs (96 to 107 atoms): 19 to 27 s each on 16 vCPUs (AMD EPYC).", "searches for saddles and their ends with a learned potential, and not DFT (107 atoms): 22 s on one shared H100.", "rev-vdW-DF2 force constants of an adsorbate by finite differences in our DFT code, 2 runs (107 atoms): 493 to 882 s each on 16 vCPUs (AMD EPYC)."]}